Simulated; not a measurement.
{"formula": "Sc2Si2O7", "space_group": "C2/m", "property": "spin–orbit splittings at the band edges", "method": {"name": "r²SCAN with spin–orbit coupling", "program": "dft", "known_error": "In our tests on 11 semiconductors with no atom heavier than tellurium, r²SCAN's split-off energies were typically 5% under the measured ones (in Carrier and Wei, arXiv:cond-mat/0403409), while its gaps are usually too narrow, and its spin splittings have had only one test against measurement (Sakano et al., arXiv:1205.3005)."}, "notes": ["The bands, and so the gap, were made self-consistent with spin–orbit coupling, with no atom moved.", "The crystal has an inversion, which with time reversal keeps every level twofold, so no band's spins are split.", "Coordinates of k are in the reciprocal axes of the conventional cell.", "The remaining notes are on the crystal's structure and ground state.", "The gap in r²SCAN is typically 20 to 30% too narrow, by our tests."], "structure": {"cell": {"a": 6.514, "b": 8.499, "c": 4.688, "beta": 102.8}, "sites": [["Sc", "4g", 0, 0.3097, 0], ["Si", "4i", 0.224, 0, 0.408], ["O", "2c", 0, 0, 0.5], ["O", "4i", 0.3939, 0, 0.7205], ["O", "8j", 0.236, 0.1576, 0.2132]], "relaxed_in": "r²SCAN", "starting_structure": "a measured one from the Crystallography Open Database"}, "values": {"r²SCAN_gap_without_the_coupling_eV": 4.95, "r²SCAN_gap_with_the_coupling_eV": 4.95, "valence_top_at": "Γ", "conduction_bottom_at": "zone-boundary point k = (0, 1, 0)", "valence_spin_splitting_meV": 0, "valence_spin_splitting_coefficient_α_eV_Å": 0, "conduction_spin_splitting_meV": 0, "conduction_spin_splitting_coefficient_α_eV_Å": 0}, "ground_state": {"method": "r²SCAN", "program": "dft", "energy_above_hull_meV_per_atom": 0, "magnetic_order": "none"}, "notes_on_the_results": {"notes": ["Without the coupling, neither edge is a threefold level that lies clear of the other bands, so no split-off energy is given."]}, "run_times": {"this_property": ["r²SCAN+SOC single point with band energies (11 atoms, 80 k-points, with a search for the band edges): 45 s on 16 vCPUs (AMD EPYC)."]}}